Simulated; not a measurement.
{"formula": "MnNiZnGa", "space_group": "F-43m", "property": "magnetic moments under pressure", "method": {"name": "r²SCAN, from cells of slightly less and more volume with the shape and atoms relaxed, at 0 K", "program": "dft", "known_error": "In our tests of r²SCAN on three strongly magnetic metals, the net moment's fall with pressure was within 12% of the measured one in two of them, but three times too small in YFe₂, and in 29 crystals whose d ln m/d ln V was 1 or more, another meta-GGA found no magnetic order in half, and typically differed by a factor of two in the rest."}, "notes": ["The remaining notes are on the crystal's structure and ground state.", "r²SCAN can give a metal moments that are too large, or that the real one lacks, and can choose the wrong order."], "values": {"log_moment_slope_with_log_volume": 0.56, "hydrostatic_bulk_modulus_GPa": 132}, "structure": {"cell": {"a": 5.916}, "sites": [["Mn", "4a", 0, 0, 0], ["Ni", "4b", 0.5, 0.5, 0.5], ["Zn", "4c", 0.25, 0.25, 0.25], ["Ga", "4d", 0.75, 0.75, 0.75]], "relaxed_in": "r²SCAN", "starting_structure": "a calculated one from the Open Quantum Materials Database"}, "ground_state": {"method": "r²SCAN", "program": "dft", "energy_above_hull_meV_per_atom": 64, "magnetic_order": "ferromagnetic"}, "notes_on_the_results": {"notes": ["With 2% less and more volume (steps of 0.02 in ln V), and the shape and atoms relaxed, in the same magnetic order, the pressure changes by +2.76 and −2.53 GPa, which is a bulk modulus of 132 GPa.", "The integral of the spin density's size, which is 1.16 μB per atom, changes by −1.16% when squeezed and by +1.07% when stretched, so d ln m/d ln V is 0.56. The net moment changes by −0.040 and +0.035 μB per formula unit."]}, "run_times": {"this_property": ["r²SCAN relaxation in a fixed cell, 3 runs (4 atoms, 16×16×16 k-mesh, spin-polarised, 1 step): 10 to 14 s each on 16 vCPUs (Intel Xeon), summing to 36 s."]}}